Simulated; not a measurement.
{"formula": "Ag2SnTeS2", "space_group": "Cmc2_1", "property": "spin–orbit splittings at the band edges", "method": {"name": "r²SCAN with spin–orbit coupling", "program": "dft", "known_error": "In our tests on 11 semiconductors with no atom heavier than tellurium, r²SCAN's split-off energies were typically 5% under the measured ones (in Carrier and Wei, arXiv:cond-mat/0403409), while its gaps are usually too narrow, and its spin splittings have had only one test against measurement (Sakano et al., arXiv:1205.3005)."}, "notes": ["The bands, and so the gap, were made self-consistent with spin–orbit coupling, with no atom moved.", "Coordinates of k are in the reciprocal axes of the conventional cell.", "The remaining notes are on the crystal's structure and ground state.", "r²SCAN+rVV10 puts Cu's and Ag's filled d levels too high, so such a compound's gap is typically 0.6 to 1.1 eV too narrow, and can close."], "caution": "Some of these results are doubtful; see the notes after them.", "values": {"r²SCAN_gap_without_the_coupling_eV": 0.55, "r²SCAN_gap_with_the_coupling_eV": 0.52, "valence_top_at": "Γ", "conduction_bottom_at": "near k = (0, 0.01, 0)", "valence_spin_splitting_meV": 0, "valence_spin_splitting_coefficient_α_eV_Å": 0.09, "conduction_spin_splitting_meV": 14, "conduction_spin_splitting_coefficient_α_eV_Å": 0.59}, "structure": {"cell": {"a": 12.358, "b": 7.323, "c": 7.091}, "sites": [["Ag", "8b", 0.1831, 0.1474, 0], ["Sn", "4a", 0, 0.3117, 0.4404], ["Te", "4a", 0, 0.3203, 0.8373], ["S", "8b", 0.1658, 0.1672, 0.3528]], "relaxed_in": "r²SCAN+rVV10", "starting_structure": "a calculated one from the Alexandria database"}, "ground_state": {"method": "r²SCAN+rVV10", "program": "dft", "energy_above_hull_meV_per_atom": 79, "magnetic_order": "none"}, "notes_on_the_results": {"notes": ["r²SCAN's gap with the coupling, 0.52 eV, is well under HSE06's with spin–orbit coupling, 1.05, which can make the spin splittings many times too large.", "Without the coupling, the valence edge at Γ has three levels within 223 meV. With it, the second pair of levels there lies 26 meV lower than the first, and the third 265 meV lower. The closest fit to one threefold level has a split-off energy of 71 meV. That doesn't count as a value, since the fit misses one of the levels by 18 meV.", "Without the coupling, the conduction edge isn't a threefold level that lies clear of the other bands, so it gets no split-off energy.", "Spins at the valence edge: the band's two branches lie within 1 meV of each other. Near Γ they part by 2αk, with a linear coefficient α of 0.09 eV Å across [0 0 1] and next to nothing along it. The spins keep mostly to one axis, along [1 0 0]. Their component along it makes up 95% of their squared length, with each direction of k weighted by its splitting squared. But the spin–orbit field that splits the branches keeps less to one axis than the spins do, since they follow it more fully along some axes than along others. The field's share, which is the largest α² over the sum of α² along α's three principal axes, is 58%, and counts as the overall share. Rashba's pattern makes up 71% of the spins' squared length, with the same weights.", "Spins at the conduction edge: the band's two branches lie 14 meV apart. The edge lies 0.012 Å⁻¹ from Γ, where time reversal makes them meet, and 1.4 meV lower than the band there. Near Γ they part by 2αk, with a linear coefficient α of 0.59 eV Å along [0 1 0], 0.46 along [1 0 0], and next to nothing at right angles to both. The spins circle round the point at right angles to k, in Rashba's pattern. Their component along any one axis makes up at most 63% of their squared length, with each direction of k weighted by its splitting squared. Rashba's pattern makes up 98% of the spins' squared length, with the same weights."]}, "run_times": {"this_property": ["r²SCAN single point, 2 runs (12 atoms): 15 s (36 k-points) and 29 s (120 k-points) on 4 vCPUs (AMD EPYC).", "r²SCAN single point with band energies (12 atoms, 72 k-points, bands at 84 k-points): 18 s on 16 vCPUs (AMD EPYC).", "r²SCAN single point with band energies (12 atoms, 72 k-points, bands at 4 k-points): 20 s on 4 vCPUs (AMD EPYC).", "r²SCAN+SOC single point with band energies (12 atoms, 48 k-points, with a search for the band edges over many further k-points): 83 s on 16 vCPUs (AMD EPYC).", "Together these used 31 vCPU-minutes."]}}